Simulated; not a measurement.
{"formula": "MnCoPtZn", "space_group": "F-43m", "property": "plasma frequency and Fermi velocity", "method": {"name": "r²SCAN", "program": "The DFT code and BoltzTraP2 26.3.1", "known_error": "In our tests on 28 metals, its plasma frequencies missed the measured ones by 13% in the median and were mostly too high, most of all in the magnets Fe and FeSn, at 1.7 and 2.6 times the measured."}, "notes": ["BoltzTraP2 interpolated the bands from 213 irreducible k-points. The sums over the Fermi surface are at 300 K, without spin–orbit coupling, averaged over magnetic domains. The plasma frequency is Drude's, unscreened. All electrons are taken to have one mean free path λ, which isn't calculated. Correlations that make electrons heavier are left out.", "These are the figures of the magnetic order that is given, and can change much with that order.", "The remaining notes are on the crystal's structure and ground state.", "r²SCAN puts the magnetic metals Cr, Fe and Co too low in energy beside many of their compounds, so one that has been made can seem unstable, most of all where that element is among its competing phases.", "r²SCAN can give a metal moments that are too large, or that the real one lacks, and can choose the wrong order."], "caution": "The crystal's structure or ground state is in some doubt; see the notes after the results.", "values": {"plasma_frequency_eV": 4.13, "rms_fermi_velocity_1e5_m_per_s": 5.34, "resistivity_times_mean_free_path_1e-16_ohm_m2": 15.7}, "structure": {"cell": {"a": 6.006}, "sites": [["Mn", "4a", 0, 0, 0], ["Co", "4c", 0.25, 0.25, 0.25], ["Pt", "4d", 0.75, 0.75, 0.75], ["Zn", "4b", 0.5, 0.5, 0.5]], "relaxed_in": "r²SCAN", "starting_structure": "a calculated one from the Open Quantum Materials Database"}, "ground_state": {"method": "r²SCAN", "program": "dft", "energy_above_hull_meV_per_atom": 71, "magnetic_order": "antiferromagnetic"}, "notes_on_the_results": {"notes": ["On their own k-mesh, these sums have 0.31 states per eV and atom at the Fermi level.", "The remaining notes are on the crystal's structure and ground state.", "In its magnetic order, a distortion strains the crystal by up to 0.4% and shifts atoms by up to 0.02 Å, which is averaged out in the structure that is given."]}, "run_times": {"this_property": ["r²SCAN single point with band energies, 3 runs (8 atoms, 2,048 k-points, spin-polarised): from 21 s (bands at 98 k-points) to 40 s (bands at 320 k-points) on 16 vCPUs (AMD EPYC), summing to 89 s.", "BoltzTraP2, band interpolation and Boltzmann transport, 2 runs (8 atoms, 8 bands): 5 s (98 irreducible k-points) and 5 s (213 irreducible k-points) on 4 vCPUs (Intel Xeon).", "Together these used 24 vCPU-minutes."]}}